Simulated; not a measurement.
{"formula": "TmPdSn", "space_group": "P-62m", "property": "plasma frequency and Fermi velocity", "method": {"name": "r²SCAN", "program": "Our DFT code and BoltzTraP2 26.3.1", "known_error": "In our tests on 28 metals, its plasma frequencies missed the measured ones by 13% in the median and were mostly too high, most of all in the magnets Fe and FeSn, at 1.7 and 2.6 times the measured."}, "notes": ["BoltzTraP2 interpolated the bands from 108 irreducible k-points. The sums over the Fermi surface are at 300 K, without spin–orbit coupling. The plasma frequency is Drude's, unscreened. All electrons are taken to have one mean free path λ, which isn't calculated. Correlations that make electrons heavier are left out.", "The remaining notes are on the crystal's structure and ground state.", "Tm is calculated as trivalent, with its 4f electrons held in the core, so their moment and levels are left out. Its PAW file is pslibrary's, regenerated with an added f projector that was set by agreement with VASP.", "The ground state's values with spin–orbit coupling are our DFT code's without it, plus the changes that VASP finds in r²SCAN, since our DFT code can't add it with our PAW files that hold 4f electrons in the core."], "caution": "The crystal's structure or ground state is in some doubt; see the notes after the results.", "values": {"plasma_frequency_eV": 3.29, "rms_fermi_velocity_1e5_m_per_s": 5.09, "resistivity_times_mean_free_path_1e-16_ohm_m2": 23.8, "lowest_plasma_frequency_eV": 2.73, "highest_plasma_frequency_eV": 4.2, "resistivity_times_mean_free_path_along_best_axis_1e-16_ohm_m2": 14.6, "resistivity_times_mean_free_path_along_worst_axis_1e-16_ohm_m2": 34.8}, "structure": {"cell": {"a": 7.438, "c": 3.946}, "sites": [["Tm", "3f", 0.406, 0, 0], ["Pd", "1a", 0, 0, 0], ["Pd", "2d", "1/3", "2/3", 0.5], ["Sn", "3g", 0.7403, 0, 0.5]], "relaxed_in": "r²SCAN", "starting_structure": "a calculated one from the Materials Project"}, "ground_state": {"method": "r²SCAN", "program": "our DFT code", "energy_above_hull_meV_per_atom": 0, "magnetic_order_without_4f_moments": "none"}, "notes_on_the_results": {"notes": ["The plasma frequency is 2.73 eV in the ab plane and 4.20 along c, with a root mean square of 3.29. On their own k-mesh, these sums have 0.34 states per eV and atom at the Fermi level.", "The resistivity times λ is 34.8 × 10⁻¹⁶ Ω m² in the ab plane and 14.6 along c, with a harmonic mean of 23.8.", "The remaining notes are on the crystal's structure and ground state.", "Learned potentials relaxed some other structures of this formula and put them higher, and DFT didn't calculate them, so one may still be lower."]}, "run_times": {"this_property": ["Our DFT code, r²SCAN single point with band energies, 2 runs (9 atoms, 270 k-points): 31 s (bands at 56 k-points) and 56 s (bands at 108 k-points) on 4 vCPUs (AMD EPYC).", "Our DFT code, r²SCAN single point with band energies (9 atoms, 270 k-points, bands at 320 k-points): 21 s on 16 vCPUs (AMD EPYC).", "BoltzTraP2, band interpolation and Boltzmann transport, 2 runs (9 atoms, 5 bands): 5 s (108 irreducible k-points) and 8 s (56 irreducible k-points) on 4 vCPUs (AMD EPYC).", "Together these used 12 vCPU-minutes."]}}